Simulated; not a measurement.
{"formula": "Cu2Ga2TeS3", "space_group": "C2", "property": "band gap", "method": {"name": "HSE06, without phonons or spin–orbit coupling, but for the values that name the coupling", "program": "dft", "known_error": "In our tests on 80 compounds of Cu or Ag, HSE06 missed the measured gap by 0.35 eV on average, and was usually too narrow."}, "notes": ["The change that spin–orbit coupling makes to the gap is from HSE06 made self-consistent with it."], "structure": {"cell": {"a": 12.142, "b": 5.482, "c": 5.513, "beta": 116.33}, "sites": [["Cu", "4c", 0.1382, 0, 0.8627], ["Ga", "4c", 0.1302, 0.5418, 0.3959], ["Te", "2a", 0, 0.2591, 0], ["S", "2b", 0, 0.7797, 0.5], ["S", "4c", 0.2499, 0.277, 0.746]], "relaxed_in": "r²SCAN", "starting_structure": "a calculated one from the Open Quantum Materials Database"}, "values": {"band_gap_eV": 1.77, "gap_type": "direct", "valence_top_at": "Γ", "conduction_bottom_at": "Γ", "least_direct_gap_eV": 1.77, "band_gap_with_spin_orbit_eV": 1.73, "least_direct_gap_with_spin_orbit_eV": 1.73}, "ground_state": {"method": "r²SCAN", "program": "dft", "energy_above_hull_meV_per_atom": 42, "band_gap_eV": 0.98, "band_gap_with_spin_orbit_eV": 0.96, "magnetic_order": "none"}, "run_times": {"this_property": ["HSE06 single point with band energies (8 atoms, 5×5×5 k-mesh, bands at 3 k-points): 3.0 min on 16 vCPUs (Intel Xeon).", "HSE06 single point (8 atoms, 3×3×3 k-mesh): 21 s on 16 vCPUs (AMD EPYC).", "HSE06+SOC single point (8 atoms, 3×3×3 k-mesh): 66 s on 16 vCPUs (AMD EPYC).", "Together these used 72 vCPU-minutes."]}}